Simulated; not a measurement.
{"formula": "InB5O8(OH)2", "space_group": "C2", "property": "surface energy and band edges", "of": {"face": "(1 1 0)", "terminations": ["BO, with O at 0.16 Å beneath it as cut", "O, with H at 0.25 Å beneath it as cut"]}, "method": {"name": "r²SCAN on a slab", "program": "dft"}, "notes": ["The cut breaks 7.8 B–O (1.46 to 1.48 Å), 2.6 H–O (1.34 Å) and 2.6 In–O (2.21 Å) bonds per nm², for the two new faces together.", "The slab's two sides differ, so its energy and stress are their means, and any pair of numbers is in the order of the terminations.", "The slab is bare and stoichiometric. A learned potential (PET-OMat) chose its cut.", "The remaining notes are on the crystal's structure and ground state.", "The gap in r²SCAN is typically 20 to 30% too narrow, by our tests."], "caution": "Some of these results are doubtful; see the notes after them.", "values": {"mean_surface_energy_J_per_m2": null, "ionisation_energy_eV": null, "electron_affinity_eV": null}, "structure": {"cell": {"a": 4.377, "b": 7.856, "c": 8.594, "beta": 104}, "sites": [["In", "2a", 0, 0.0009, 0], ["H", "4c", 0.2197, 0.4819, 0.4248], ["B", "2b", 0, 0.7451, 0.5], ["B", "4c", 0.0966, 0.6725, 0.2246], ["B", "4c", 0.1129, 0.343, 0.22], ["O", "4c", 0.1403, 0.646, 0.3953], ["O", "4c", 0.1831, 0.5116, 0.1558], ["O", "4c", 0.2289, 0.3207, 0.819], ["O", "4c", 0.2395, 0.7075, 0.8501], ["O", "4c", 0.2466, 0.8525, 0.6037]], "relaxed_in": "r²SCAN", "starting_structure": "a calculated one from the Materials Cloud three-dimensional crystals database, as copied in the data set Massive Atomic Diversity", "slab": {"atoms": 90, "thickness_A": 18.7, "surface_cell": {"a": 4.5, "b": 8.59, "gamma": 83.2}}}, "ground_state": {"method": "r²SCAN", "program": "dft", "energy_above_hull_meV_per_atom": 0, "magnetic_order": "none"}, "notes_on_the_results": {"notes": ["As cut, the slab has an electric field inside, from a polar cut or from charge that passes between its sides, and it wasn't relaxed. Another termination of this face needn't have one. Such a field tilts a slab's levels, and makes its energy depend on its thickness. So its figures are unreliable, and none is given as a value."], "on_the_method": {"known_error": "None applies, since it gives no value."}}, "run_times": {"this_property": ["The learned potential PET-OMat, first guess at the structure, which DFT may not use (18 atoms): 14 s on 4 vCPUs (AMD EPYC).", "The learned potential PET-OMat, screening and relaxations of candidate slabs, 7 runs: from 3.3 min (at most 128 atoms, 1 face) to 19 min (at most 128 atoms, 12 faces) on 16 vCPUs (AMD EPYC), summing to 55 min.", "r²SCAN single point, 24 runs: from 11 s (36 atoms, 63 k-points) to 5.0 min (144 atoms, 52 k-points, cell with vacuum) on 16 vCPUs, summing to 37 min.", "r²SCAN single point, 6 runs (18 atoms): from 10 s to 17 s (both of those: 105 k-points) on 4 vCPUs (AMD EPYC), summing to 85 s.", "r²SCAN single point with band energies, 2 runs (18 atoms, bands at 1 k-point): 7 s (45 k-points) and 8 s (54 k-points) on 4 vCPUs (AMD EPYC).", "HSE06 single point with band energies (18 atoms, 45 k-points, bands at 4 k-points): 17 s on 16 vCPUs (AMD EPYC).", "Together these used 25 vCPU-hours.", "These runs were for 9 cuts of its faces together."]}}